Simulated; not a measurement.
{"formula": "Ru2TiGe", "space_group": "Fm-3m", "property": "relaxed structure and ground state", "method": {"name": "PBE", "program": "VASP 6.6.1", "in_general": "The crystal is relaxed with density functional theory in VASP, a plane-wave PAW code, using PBE, a GGA functional, with spin. DFT starts from a learned potential's guess (PET-MAD or PET-OMat) where that lies near the starting structure, and from the starting structure too where the guess goes far. A few collinear magnetic orders are tried wherever a moment survives, and the relaxation keeps the starting symmetry unless such an order lowers it. All this is at 0 K, for perfectly ordered crystals, without zero-point energy, spin–orbit coupling, a Hubbard U or long-range dispersion forces. VASP gives the energies, forces and stresses, and our own optimiser moves the atoms and the cell, with the stress corrected for the finite cutoff."}, "values": {"volume_Å3_per_atom": 14.06, "density_g_per_cm3": 9.53, "formation_energy_eV_per_atom": -0.677, "band_gap_eV": 0.0, "magnetic_order": "none"}, "structure": {"cell": {"a": 6.082}, "sites": [["Ru", "8c", 0.25, 0.25, 0.25], ["Ti", "4a", 0, 0, 0], ["Ge", "4b", 0.5, 0.5, 0.5]], "relaxed_in": "PBE", "starting_structure": "a calculated one from the Materials Cloud three-dimensional crystals database, as copied in the data set Massive Atomic Diversity", "before_relaxation": {"space_group": "Fm-3m", "cell": {"a": 6.007}, "sites": [["Ru", "8c", 0.25, 0.25, 0.25], ["Ti", "4a", 0, 0, 0], ["Ge", "4b", 0.5, 0.5, 0.5]]}}, "notes_on_the_results": {"notes": ["Relaxed Ru₂TiGe: space group Fm-3m, 4 atoms in the primitive cell, 14.06 Å³ per atom, 9.53 g/cm³", "Neighbours: Ru has 4 Ti at 2.63 Å, 4 Ge at 2.63 Å and 6 Ru at 3.04 Å. Ti has 8 Ru at 2.63 Å and 6 Ge at 3.04 Å. Ge has 8 Ru at 2.63 Å and 6 Ti at 3.04 Å.", "Formation energy: −0.677 eV per atom, from hcp Ru (space group P6_3/mmc), hcp Ti (space group P6_3/mmc) and Ge (space group Fd-3m).", "Magnetism: no moments. No lower state came from starting with parallel spins.", "Band gap (PBE): none, as the valence and conduction bands overlap, by at least 0.12 eV. The density of states at the Fermi level, averaged over about 0.1 eV, is 0.03 per eV per atom."]}, "run_times": {"this_calculation": ["VASP, PBE single point, 3 runs (4 atoms, light settings): from 15 s (432 k-points) to 47 s (5×5×5 k-mesh, spin-polarised) on 16 vCPUs, summing to 93 s.", "The learned potential PET-OMat, finite-difference Hessian to precondition DFT's relaxation, 2 runs (4 atoms): 12 s each on 4 vCPUs.", "VASP, PBE relaxation, 2 runs (4 atoms, 2 steps): 30 s (7×7×7 k-mesh) and 45 s (2,000 k-points) on 16 vCPUs (AMD EPYC).", "VASP, PBE single point with band energies (4 atoms, 9×9×9 k-mesh, bands at 317 k-points): 61 s on 16 vCPUs (AMD EPYC).", "Together these used 63 vCPU-minutes."]}}